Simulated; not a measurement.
{"formula": "Ba2TiGe2O8", "space_group": "P4bm", "property": "the electronic and static permittivities, Born charges and optical vibrations at Γ", "method": {"name": "the dielectric response, starting from the crystal as relaxed in r²SCAN+rVV10", "program": "our DFT code", "run_in": "r²SCAN+rVV10", "as_run": ["Our DFT code calculated the response to a field by perturbation theory in r²SCAN, and the vibrations at Γ from displacements in r²SCAN+rVV10, for the relaxed crystal."], "by_quantity": ["birefringence: r²SCAN, of the electrons alone, at long wavelengths; in size", "electronic permittivity: r²SCAN", "refractive index: r²SCAN, of the electrons alone, at long wavelengths"], "in_general": "Perturbation theory gives the electronic permittivity and, except in most magnets, the Born charges. Where it can't take the ground state's functional, another stands in. Harmonic vibrations give the ions' part. Against measurements, r²SCAN's electronic permittivity was typically 5% off (HSE06's 2%), at worst 31% high or 66% low, and the top frequency 3%. Across 120 crystals, r²SCAN's static permittivity was typically 4% off below 20, and 21% above. Our DFT code gives the electrons' response and force constants. A repeat uses VASP. Our own scripts take slopes where runs give only forces or Berry phases, impose symmetry and sum rules, find the modes, and apply Gonze and Lee's formulas."}, "notes": ["Our DFT code calculated the response to a field by perturbation theory in r²SCAN, and the vibrations at Γ from displacements in r²SCAN+rVV10, for the relaxed crystal."], "structure": {"cell": {"a": 8.74, "c": 5.305}, "sites": [["Ba", "4c", 0.172, 0.672, 0], ["Ti", "2a", 0, 0, 0.4457], ["Ge", "4c", 0.3682, 0.8682, 0.4807], ["O", "2a", 0, 0, 0.7642], ["O", "2b", 0.5, 0, 0.3415], ["O", "4c", 0.3736, 0.8736, 0.8028], ["O", "8d", 0.0806, 0.1982, 0.3311]], "relaxed_in": "r²SCAN+rVV10", "starting_structure": "a measured one from the Crystallography Open Database"}, "values": {"electronic_permittivity": "3.31 (in r²SCAN)", "static_permittivity": 19.2, "refractive_index": "1.819 (in r²SCAN)", "birefringence": "0.035 (in r²SCAN)", "lowest_optical_vibration_at_Γ_in_cm⁻¹": 37, "highest_vibration_at_Γ_without_the_longitudinal_shift_in_cm⁻¹": 902, "highest_vibration_at_Γ_with_the_longitudinal_shift_in_cm⁻¹": 933}, "notes_on_the_results": {"notes": ["Electronic permittivity ε∞, with the ions held: 3.35 in the plane of a and b and 3.23 along c, with a mean of 3.31. Well below the gap and above the vibrations, the mean gives a refractive index of 1.819, and the birefringence is 0.035, with the lower index for a field along c.", "Born charges in e, as means over directions, with their range over an element's sites: Ba +2.74, Ti +4.00, Ge +3.21, O −2.15 to −1.55.", "Static permittivity, with the ions free and the cell held: 24.7 in the plane of a and b and 8.23 along c, with a mean of 19.2. Of the 15.9 that the ions add to the mean, 9.93 comes from the vibration at 38 cm⁻¹ (kinetic energy 58% Ba, 27% O and 10% Ge) and 1.65 from that at 292 cm⁻¹ (78% O and 15% Ge). The polar vibrations' mean frequency, weighted by what each adds and taken over inverse squares, is 47 cm⁻¹.", "Optical vibrations at Γ, without the longitudinal shift, run from 37 to 902 cm⁻¹, and number 75. The lowest one's kinetic energy is 99% Ba, and the highest one's 89% O. With the field that a long polar wave brings, the highest frequency in any direction is 933 cm⁻¹, and that vibration's kinetic energy is 78% O and 15% Ti."]}, "run_times": {"this_calculation": ["Our DFT code, r²SCAN+rVV10 finite-difference Γ-point phonons with their ground state (26 atoms, 24 k-points): 3.3 min on 16 vCPUs (Intel Xeon).", "Our DFT code, r²SCAN DFPT permittivity and Born charges with their ground state (26 atoms, 24 k-points, further k-points of its own for the field's response): 23 s on 16 vCPUs (Intel Xeon).", "Together these used 59 vCPU-minutes."]}}